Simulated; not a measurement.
{"material": "amorphous Hf₀.₈Er₀.₂O₁.₉ on InP", "family": "amorphous insulators on silicon, germanium and other cubic channels", "design": {"channel": "InP", "host": "Hf", "guest": "Er", "share": 0.2, "nitrogen": 0}, "what": "one cell of amorphous Hf₀.₈Er₀.₂O₁.₉", "formula": "Er6Hf24O57", "method": "Quenched from the melt with the learned potential PET-MAD, which also gave the vibrations, and relaxed with its cell in r²SCAN (our DFT code). The gap with vibrations is from one snapshot, so its difference from the gap at rest is noisy. A gap is at Γ. It passes over one filled level for every 20 anions, and up to as many empty ones that are spread over fewer than ten atoms. The optical permittivity is from r²SCAN in VASP.", "check_against_measurements": {"summary": "This method failed its check, against internal photoemission from one group on 12 channels and photoemission from seven groups on silicon. Between channels, a change in the insulator's conduction edge over the channel's valence edge was 0.68 eV off (root mean square), where 0.5 was allowed and predicting no change gives 0.70. A change of insulator was 0.69 eV off for electrons, against 0.64, and 0.87 for holes, against 0.92. Without silica, both were about twice as far off as predicting no change. Against internal photoemission, the conduction edges of insulators other than silica lay 0.5 eV too low on silicon, on average, and 0.5 eV too high on germanium. Barriers for holes were 0.7 eV too high on average, and Al₂O₃'s and HfO₂'s on silicon 0.9 to 2.3 eV too high. Nine of the alloy channels weren't compared, SiGe among them. The channel's gap, which the barrier for electrons subtracts, is unchecked, as are the density, the permittivity and the bonds.", "properties": {}}, "known_limit": "Where our DFT code holds a lanthanide's 4f shell in the core, it uses pslibrary's PAW files with an added f projector. That projector was set by agreement with VASP, so a repeat in VASP isn't wholly independent.", "caveats": ["The learned potential treated Er as Y. DFT has Er with its 4f shell in the core, so the edges leave out any 4f levels.", "By our own rule, a cell is partly crystallised if its cations' strongest Bragg peak is over half a perfect crystal's. Glassy ones have 0.15 to 0.4 of it, and some lie between.", "The hybrid's gaps of these glasses can miss those of real films by about 2 eV either way. Silica's is 9.9 eV against a measured 8.9 (Afanas'ev and Stesmans, 2000)."], "quench_ps": 13.8, "partly_crystallised": false, "density_g_cm3": 8.403, "optical_permittivity_zz": 3.825, "gap_ev": {"r2scan": 4.566, "hse06": 5.659, "dielectric_dependent_pbe0": 6.534, "dielectric_dependent_pbe0_with_vibrations": 6.224}, "cations": {"Er": {"anions_around": 7.167, "median_bond_angstrom": 2.315}, "Hf": {"anions_around": 6.292, "median_bond_angstrom": 2.1}}, "largest_force_left_ev_angstrom": 0.047, "structure_from_learned_potential": {"lattice_angstrom": [[10.743, 0.0, 0.0], [0.0, 10.743, 0.0], [0.0, 0.0, 10.743]], "sites_fractional": [["Hf", 0.3, 0.2998, 0.3666], ["O", 0.5452, 0.8896, 0.4244], ["Hf", 0.3641, 0.5107, 0.1035], ["Hf", 0.5367, 0.4961, 0.3523], ["O", 0.9439, 0.9919, 0.3956], ["Er", 0.5842, 0.8042, 0.2255], ["Hf", 0.4272, 0.2795, 0.9041], ["O", 0.5578, 0.3297, 0.7597], ["O", 0.3755, 0.9118, 0.1913], ["Er", 0.7388, 0.0034, 0.456], ["Hf", 0.8176, 0.5583, 0.3821], ["O", 0.0042, 0.3204, 0.0506], ["Hf", 0.2014, 0.7487, 0.6386], ["O", 0.8841, 0.5588, 0.1807], ["O", 0.5223, 0.4055, 0.0087], ["O", 0.6623, 0.6461, 0.3169], ["O", 0.9275, 0.7224, 0.3878], ["O", 0.9809, 0.4571, 0.4035], ["O", 0.7847, 0.1248, 0.6122], ["Hf", 0.8657, 0.6318, 0.0116], ["O", 0.6685, 0.6844, 0.0036], ["Er", 0.1117, 0.8594, 0.9762], ["O", 0.9238, 0.8009, 0.071], ["O", 0.4241, 0.39, 0.2406], ["O", 0.3913, 0.5869, 0.9313], ["Hf", 0.1254, 0.5023, 0.5102], ["Hf", 0.4331, 0.9996, 0.0363], ["O", 0.5534, 0.857, 0.7791], ["O", 0.7817, 0.4826, 0.9144], ["O", 0.4785, 0.596, 0.5008], ["O", 0.2763, 0.077, 0.6176], ["Hf", 0.0922, 0.0181, 0.5031], ["O", 0.1591, 0.0417, 0.0689], ["O", 0.3909, 0.123, 0.3402], ["Hf", 0.6561, 0.1666, 0.7375], ["Hf", 0.9207, 0.092, 0.769], ["O", 0.7596, 0.8621, 0.5868], ["Hf", 0.599, 0.539, 0.9039], ["O", 0.0038, 0.9545, 0.8494], ["O", 0.2801, 0.1561, 0.845], ["O", 0.0381, 0.6204, 0.633], ["O", 0.2814, 0.5693, 0.6672], ["O", 0.1777, 0.7222, 0.827], ["O", 0.0222, 0.5512, 0.9414], ["O", 0.7735, 0.616, 0.5606], ["Hf", 0.4072, 0.0024, 0.479], ["Er", 0.062, 0.4505, 0.202], ["O", 0.6974, 0.4156, 0.3758], ["Hf", 0.4437, 0.4603, 0.6373], ["O", 0.8161, 0.2535, 0.8155], ["O", 0.0501, 0.2052, 0.8562], ["O", 0.4381, 0.6405, 0.222], ["O", 0.0364, 0.1442, 0.6262], ["O", 0.2463, 0.9244, 0.412], ["O", 0.8262, 0.7393, 0.8173], ["O", 0.3777, 0.1727, 0.0632], ["Hf", 0.8913, 0.7367, 0.6376], ["O", 0.3652, 0.8516, 0.6266], ["O", 0.1995, 0.6015, 0.1323], ["Er", 0.2579, 0.734, 0.2858], ["O", 0.5614, 0.5792, 0.7292], ["O", 0.5263, 0.0705, 0.6187], ["O", 0.1169, 0.874, 0.2205], ["Hf", 0.3939, 0.9952, 0.7551], ["O", 0.0874, 0.4089, 0.7554], ["O", 0.3283, 0.3716, 0.7654], ["O", 0.4534, 0.3597, 0.4799], ["O", 0.2143, 0.3372, 0.5422], ["Hf", 0.182, 0.2424, 0.7059], ["Hf", 0.2135, 0.5372, 0.8475], ["O", 0.5148, 0.1056, 0.8689], ["O", 0.201, 0.6738, 0.4657], ["Hf", 0.9287, 0.8501, 0.2634], ["Hf", 0.1676, 0.2173, 0.017], ["Hf", 0.2279, 0.0434, 0.2467], ["O", 0.5994, 0.9209, 0.0475], ["Er", 0.5843, 0.7438, 0.5948], ["O", 0.2585, 0.3876, 0.9859], ["O", 0.0524, 0.8634, 0.6099], ["O", 0.753, 0.9098, 0.2683], ["O", 0.2158, 0.469, 0.3426], ["Hf", 0.9437, 0.3759, 0.8831], ["O", 0.1939, 0.2567, 0.2002], ["O", 0.1577, 0.1475, 0.3884], ["O", 0.3291, 0.9157, 0.9118], ["Hf", 0.6923, 0.8593, 0.8913], ["O", 0.7511, 0.0252, 0.8366]]}, "structure_after_r2scan": {"lattice_angstrom": [[10.616, 0.374, 0.148], [0.374, 10.883, -0.135], [0.148, -0.135, 10.62]], "sites_fractional": [["Hf", 0.3253, 0.3095, 0.3514], ["O", 0.5251, 0.869, 0.4194], ["Hf", 0.3611, 0.5134, 0.1082], ["Hf", 0.548, 0.4939, 0.3475], ["O", 0.9008, 0.9627, 0.3751], ["Er", 0.5707, 0.7893, 0.2127], ["Hf", 0.4485, 0.2745, 0.8955], ["O", 0.5683, 0.3125, 0.7328], ["O", 0.3672, 0.8984, 0.2057], ["Er", 0.7074, 0.9747, 0.4442], ["Hf", 0.8206, 0.5582, 0.3859], ["O", 0.0038, 0.3299, 0.0603], ["Hf", 0.1922, 0.7556, 0.6461], ["O", 0.8954, 0.6058, 0.1882], ["O", 0.5272, 0.4094, 0.9957], ["O", 0.6589, 0.6431, 0.323], ["O", 0.9227, 0.7197, 0.4159], ["O", 0.9981, 0.4688, 0.3894], ["O", 0.8317, 0.0855, 0.5945], ["Hf", 0.8662, 0.6463, 0.9971], ["O", 0.6606, 0.6978, 0.0115], ["Er", 0.1301, 0.8541, 0.9989], ["O", 0.9267, 0.8072, 0.0542], ["O", 0.4469, 0.3854, 0.2294], ["O", 0.3872, 0.5938, 0.9407], ["Hf", 0.1392, 0.5123, 0.4993], ["Hf", 0.4066, 0.0044, 0.0604], ["O", 0.5584, 0.8544, 0.7749], ["O", 0.7809, 0.4901, 0.9189], ["O", 0.4816, 0.5862, 0.5034], ["O", 0.3211, 0.1016, 0.6292], ["Hf", 0.0111, 0.0224, 0.5024], ["O", 0.1924, 0.0467, 0.0788], ["O", 0.355, 0.1182, 0.3478], ["Hf", 0.6758, 0.1491, 0.7104], ["Hf", 0.9464, 0.0848, 0.7842], ["O", 0.7376, 0.8464, 0.5799], ["Hf", 0.592, 0.5545, 0.9096], ["O", 0.0332, 0.9645, 0.8809], ["O", 0.2931, 0.1674, 0.8544], ["O", 0.0444, 0.6227, 0.6347], ["O", 0.2808, 0.5677, 0.6654], ["O", 0.1733, 0.7218, 0.8345], ["O", 0.0243, 0.5455, 0.9483], ["O", 0.7701, 0.6041, 0.5678], ["Hf", 0.3862, 0.992, 0.4818], ["Er", 0.0691, 0.4724, 0.188], ["O", 0.7157, 0.4141, 0.3672], ["Hf", 0.4525, 0.4536, 0.6361], ["O", 0.8266, 0.2459, 0.8074], ["O", 0.0633, 0.2079, 0.8676], ["O", 0.4374, 0.6348, 0.2259], ["O", 0.0641, 0.1377, 0.6412], ["O", 0.2101, 0.9438, 0.4319], ["O", 0.8241, 0.7401, 0.8197], ["O", 0.3969, 0.1869, 0.0597], ["Hf", 0.8848, 0.7334, 0.6244], ["O", 0.3553, 0.8574, 0.6319], ["O", 0.195, 0.6287, 0.1328], ["Er", 0.255, 0.7469, 0.2879], ["O", 0.5592, 0.5744, 0.7319], ["O", 0.5612, 0.0609, 0.5855], ["O", 0.1009, 0.8758, 0.2197], ["Hf", 0.4083, 0.9932, 0.764], ["O", 0.0877, 0.4079, 0.7587], ["O", 0.3364, 0.3774, 0.7735], ["O", 0.4689, 0.3573, 0.47], ["O", 0.2232, 0.3394, 0.5298], ["Hf", 0.1953, 0.2453, 0.7038], ["Hf", 0.2078, 0.5363, 0.8486], ["O", 0.5363, 0.1038, 0.8455], ["O", 0.2061, 0.6837, 0.4676], ["Hf", 0.9157, 0.8154, 0.2546], ["Hf", 0.1795, 0.2247, 0.0251], ["Hf", 0.1858, 0.0555, 0.2719], ["O", 0.5818, 0.9318, 0.0489], ["Er", 0.5776, 0.7323, 0.592], ["O", 0.2463, 0.4013, 0.0045], ["O", 0.03, 0.8699, 0.6228], ["O", 0.7358, 0.8741, 0.2547], ["O", 0.234, 0.4801, 0.3224], ["Hf", 0.9426, 0.3714, 0.8867], ["O", 0.194, 0.2561, 0.2168], ["O", 0.0554, 0.1382, 0.3726], ["O", 0.3353, 0.9191, 0.9147], ["Hf", 0.6902, 0.8719, 0.8943], ["O", 0.7697, 0.0156, 0.8241]]}, "run_times": ["r²SCAN and HSE06 on the channel's crystal in our DFT code (8 atoms): 28 s on 16 vCPUs (AMD EPYC).", "melt, quench and vibrations of the glass with PET-MAD, 6 runs (87 atoms): 873 to 2,507 s each on 4 vCPUs (AMD EPYC, Intel Xeon).", "r²SCAN relaxation of the glass in our DFT code, 6 runs (87 atoms): 126 to 917 s each on 16 vCPUs (AMD EPYC, Intel Xeon).", "levels of the glass in our DFT code, once with HSE06 and twice with dielectric-dependent PBE0, 6 runs (87 atoms): 383 to 683 s each on 16 vCPUs (Intel Xeon).", "melt and quench of the insulator on the channel with PET-MAD, 10 runs (245 atoms): 851 to 1,421 s each on 16 vCPUs (AMD EPYC).", "r²SCAN relaxation of the stack in our DFT code, 10 runs (245 atoms): 299 to 832 s each on 16 vCPUs (AMD EPYC, Intel Xeon)."]}